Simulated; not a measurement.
{"reaction": "[Mg(H₂O)₆]²⁺ + HPO₄²⁻ ⇌ [Mg(HPO₄)(H₂O)₅] + H₂O", "what": "Binding of HPO₄²⁻, to give Mg(II) with 1 × phosphate, at a net charge of 0", "ligand": {"name": "phosphate", "as_a_neutral_molecule": "H₃PO₄", "SMILES_without_its_movable_protons,_and_with_its_donors_numbered": "[O-:1]P([O-:2])([O-:3])=[O:4]"}, "about": "An equilibrium in water at 25 °C and infinite dilution, of the sort that decides what wet etches, cleans and polishes dissolve and keep in solution. A complex here has one central atom, and is given in its lowest form found, with whatever number of bound waters that has. Ions and ligands are crossed to fill series, so many of these species would really precipitate, polymerise or react further, or form too slowly to be seen, and none of that is considered.", "series": ["Binding of HPO₄²⁻, to give M(II) with 1 × phosphate, at a net charge of 0", "Binding of L, with a charge of −2, to give Mg(II) with 1 × L, at a net charge of 0", "Binding of HPO₄²⁻, to give Mg(II) with n × phosphate, at a net charge of +2 − 2n"], "method": {"solvent": "There are two models of the water, both inside a continuum. The fuller one gives each solute 12 explicit outer waters, beyond any that are bound to its centre. The other has no outer waters. The continuum has no hydrogen bonds, and hydrates small or highly charged ions too weakly, so without outer waters a reaction that neutralises charge is often too favourable by many powers of ten.", "structures": "The learned potential OrbMol-v2, with a cheap continuum and corrections from DFT, searched the number of bound waters, the donors, the protons' places, the shape and the conformation. The lowest forms were then relaxed in B3LYP-D4 by PySCF, in C-PCM water with SMD's radii, with def2-SVP on H to F, def2-TZVP on heavier atoms (less the main groups' f functions), and diffuse functions on N, chalcogens and halogens. They were ranked by their free energy in ωB97M-V, the main method, less 8 kJ/mol for each bound water, which is our estimate of its gain from outer waters. The lowest was given outer waters, as were any close second and any likely form with one or two more bound waters, which may last only among outer ones. The lowest of those was then taken, by that method and the potential's vibrations, or by DFT's own where those were in doubt. It's used in every method. The model with no outer waters uses the form from which that cluster was begun, which needn't be its own lowest. Except under its clusters, a species is described below as it is with no outer waters.", "outer_waters": "The learned potential searched about 250 arrangements of the outer waters on that form, and B3LYP-D4 relaxed the whole of the likeliest cluster in which the solute keeps its protons and ligands. Its vibrations are from one-sided differences of DFT's forces, less the potential's estimate of their anharmonic error. A solute X has the chemical potential of X(H₂O)₁₂, less that of (H₂O)₁₂ at a twelfth of the liquid's concentration. One minimum so stands for the liquid's many arrangements. Bound waters may come off as it relaxes, which leaves more than 12 outer ones, and those further ones are subtracted at water's own chemical potential. The solute's conformation isn't searched again among the waters, so it may keep an inner hydrogen bond that they would really open. A free ligand, or an ion with only water's ligands, usually has the mean of two or three independent searches. Any CCSD(T) value with outer waters is ωB97M-V's, plus what CCSD(T) changes in the reaction without them, in which each proton is for this counted as H₃O⁺ less H₂O. There is none if a species has another form among the waters.", "free_energies": "All methods share the terms for nuclear motion: a rigid rotor with B3LYP-D4's unscaled harmonic vibrations, from differences of its forces, with Grimme's free-rotor entropy for modes under about 100 cm⁻¹. Small imaginary wavenumbers, which waters' nearly free turns often give, count as real. The terms include the spin's multiplicity and the symmetry number, which for a complex and its clusters is that of its donors on the nearest ideal polyhedron, halved if it's chiral and its ligand isn't. A linear complex has the whole molecule's, if that is larger. Other forms, conformers and orbital degeneracy aren't counted. Solutes are at 1 mol/L, and water is the pure liquid.", "energies": "Final energies are single points by PySCF, in the def2-TZVPD basis with density fitting, in SMD's continuum of water at 25 °C, with SMD18's radii for Br and I and at least 2 Å for each metal. Elements past Kr have def2's scalar-relativistic core potentials, and there is no other relativity, no spin–orbit coupling and no counterpoise correction. The second continuum is C-PCM, with 1.2 times the van der Waals radii (1.32 Å for H, and at least 2.4 Å for metals) and no surface tensions. The values in a vacuum are on the same structures. There most ions with two or more negative charges don't bind their last electrons, which only the basis holds in.", "water": "With outer waters, a water molecule's chemical potential is the step from (H₂O)₁₂ to (H₂O)₁₃, by the means of about 16 searches of each. Without them, it's that of one molecule in the continuum, at 55.34 mol/L.", "properties": "Charges, spins and Wiberg's bond orders are of ωB97M-V's orbitals in SMD, in intrinsic atomic orbitals that are built on the free atoms' Hartree–Fock orbitals. The frontier levels are that calculation's too, where the lowest empty one is often a diffuse state, and the dipole is about the centre of mass.", "tests": "Of 464 species that were searched again with twice the starts, 13 came out over 14 kJ/mol lower with outer waters, which is 2.5 powers of ten in a constant, and 13 as much higher. The largest fall was 25 kJ/mol. Of 925 searches of outer waters on ions that had several, 1 ended over 25 kJ/mol above their middle one, or the lower of two. Such a stray is left out, but wouldn't be noticed in a complex with a ligand, which nearly always has only one. In 189 reactions with no outer waters, ωB97M-V/def2-QZVPPD was 2.9 kJ/mol from the main method on average (4.2% of their free energies' mean size). In 189 reactions with no outer waters, ωB97M-V by Psi4 was 0.9 kJ/mol from the main method on average (1.3% of their free energies' mean size).", "runs": "The runs below include those on rival forms, whose warnings needn't apply to the forms that are used."}, "results": [{"model": "with 12 outer waters", "equation": "[Mg(H₂O)₆]²⁺ + HPO₄²⁻ ⇌ [Mg(HPO₄)(H₂O)₅] + H₂O", "known_error": "Against 553 binding constants that were measured, or follow from measured constants, ωB97M-V's values with 12 outer waters were 2.5 powers of ten off on average (50% of their mean size), with a mean error of +1.8. The other methods' average misses were: PBE0-D3(BJ) 3.3, r²SCAN-D4 2.9, CCSD(T) 2.5 (on 131). Between like-charged cases that differ only in the ion or the ligand, the 2741 changes were off by 67% of their measured mean size, and 92% of the 1754 of a power of ten or more had the right sign. Within one oxidation state, the 2708 changes were off by 67% of their measured mean size, and 92% of the 1736 of a power of ten or more had the right sign. The check of ωB97M-V, whose marks were 2 powers of ten, 50% and 85%, was missed. For the 270 with a ligand that we class, like this one, as binding by one donor, the mean error was +0.3, with a standard deviation of 1.9. For the 77 with this case's charges, the mean error was +2.1, with a standard deviation of 2.1. For the 8 with this ion, the mean error was +4.2, with a standard deviation of 4.9. For the 30 with this ligand, the mean error was −0.5, with a standard deviation of 2.0.", "scatter": "Independent searches of one solute's outer waters scatter by about 6 kJ/mol, which here is a standard deviation of about 1.3 in the value.", "log₁₀ K of binding": {"ωB97M-V": 3.9, "PBE0-D3(BJ)": 4.4, "r²SCAN-D4": 3.6}, "agreement": "The 3 methods agree in sign, and span 0.8, or 21% of ωB97M-V's value. They share the structures and the model of the water, whose errors aren't in that spread."}, {"model": "with no outer waters", "equation": "[Mg(H₂O)₆]²⁺ + HPO₄²⁻ ⇌ [Mg(HPO₄)(H₂O)₅] + H₂O", "known_error": "Against 553 binding constants that were measured, or follow from measured constants, ωB97M-V's values with no outer waters were 9.3 powers of ten off on average (185% of their mean size), with a mean error of +9.3. The other methods' average misses were: PBE0-D3(BJ) 10.0, r²SCAN-D4 10.1, LC-ωPBE-D3(BJ) 10.4, CCSD(T) 9.1 (on 188). Between like-charged cases that differ only in the ion or the ligand, the 2741 changes were off by 121% of their measured mean size, and 93% of the 1754 of a power of ten or more had the right sign. Within one oxidation state, the 2708 changes were off by 120% of their measured mean size, and 93% of the 1736 of a power of ten or more had the right sign. The check of ωB97M-V, whose marks were 2 powers of ten, 50% and 85%, was missed. For the 270 with a ligand that we class, like this one, as binding by one donor, the mean error was +6.9, with a standard deviation of 5.1. For the 77 with this case's charges, the mean error was +10.2, with a standard deviation of 3.4. For the 8 with this ion, the mean error was +10.5, with a standard deviation of 6.7. For the 30 with this ligand, the mean error was +6.5, with a standard deviation of 3.8.", "log₁₀ K of binding": {"ωB97M-V": 10.8, "PBE0-D3(BJ)": 11.7, "r²SCAN-D4": 12.0, "LC-ωPBE-D3(BJ)": 11.1}, "agreement": "The 4 methods agree in sign, and span 1.2, or 11% of ωB97M-V's value. They share the structures and the model of the water, whose errors aren't in that spread.", "in_another_continuum": {"ωB97M-V in C-PCM": 19.0}}], "free_energy's_parts_kJ_per_mol": {"ωB97M-V energy in a vacuum": -1615.3, "ωB97M-V SMD solvation": 1520.0, "B3LYP-D4 nuclear motion, with spin and symmetry": 33.5, "total with no outer waters": -61.7, "ωB97M-V change to the model with outer waters": 39.7, "total with 12 outer waters": -22.0}, "species": [{"species": "[Mg(H₂O)₆]²⁺", "spin": "singlet", "coordination_number": 6, "shape": "octahedral", "bonds_to_the_centre": [{"donor": "H₂O", "B3LYP-D4_lengths_Å": [2.085, 2.085, 2.086, 2.086, 2.086, 2.086], "ωB97M-V_bond_orders": [0.09, 0.09, 0.09, 0.09, 0.09, 0.09]}], "ωB97M-V_charges_e": {"Mg": 1.67, "H₂O, on average": 0.06}, "most_positive_proton": {"on": "O", "ωB97M-V_charge_e": 0.436, "B3LYP-D4_bond_length_Å": 0.97}, "ωB97M-V_levels_eV": {"highest filled": -12.231, "lowest empty": 0.372}, "ωB97M-V_dipole_D": 0.16, "ωB97M-V_SMD_solvation_energy_kJ_per_mol": -878.1, "B3LYP-D4_zero_point_energy_kJ_per_mol": 380.1, "B3LYP-D4_symmetric_stretch_of_the_bonds_to_the_centre_cm⁻¹": 332, "symmetry_number": 24, "searched": {"relaxations by the learned potential": 264, "constitutions ranked by DFT": 9, "forms that DFT began to relax": 6}, "other_forms": [{"form": "[Mg(H₂O)₅]²⁺", "spin": "singlet", "shape": "trigonal bipyramidal", "donors": {"H₂O": 5}, "free_energy_above_it_with_no_outer_waters_kJ_per_mol": {"ωB97M-V": 18.7, "PBE0-D3(BJ)": 16.6, "r²SCAN-D4": 20.1, "LC-ωPBE-D3(BJ)": 15.7}}], "its_clusters_with_outer_waters": [{"hydrogen_bonds_given_to_the_outer_waters": 10, "hydrogen_bonds_taken_from_them": 3, "ωB97M-V_charge_on_them_e": 0.54, "B3LYP-D4_bonds_to_the_centre_Å": {"H₂O": [2.044, 2.091, 2.097, 2.108, 2.116, 2.134]}, "ωB97M-V_chemical_potential_less_that_with_no_outer_waters_kJ_per_mol": -10.9}, {"hydrogen_bonds_given_to_the_outer_waters": 11, "hydrogen_bonds_taken_from_them": 4, "ωB97M-V_charge_on_them_e": 0.52, "B3LYP-D4_bonds_to_the_centre_Å": {"H₂O": [2.077, 2.101, 2.101, 2.102, 2.118, 2.119]}, "ωB97M-V_chemical_potential_less_that_with_no_outer_waters_kJ_per_mol": -5.4}, {"hydrogen_bonds_given_to_the_outer_waters": 11, "hydrogen_bonds_taken_from_them": 4, "ωB97M-V_charge_on_them_e": 0.55, "B3LYP-D4_bonds_to_the_centre_Å": {"H₂O": [2.08, 2.086, 2.103, 2.107, 2.119, 2.124]}, "ωB97M-V_chemical_potential_less_that_with_no_outer_waters_kJ_per_mol": -5.2}]}, {"species": "HPO₄²⁻", "spin": "singlet", "the_ligands'_movable_protons_are_on": {"phosphoryl O": 1}, "most_positive_proton": {"on": "O", "ωB97M-V_charge_e": 0.405, "B3LYP-D4_bond_length_Å": 0.97}, "ωB97M-V_most_negative_donor's_charge_e": -1.22, "ωB97M-V_levels_eV": {"highest filled": -8.876, "lowest empty": 1.12}, "ωB97M-V_dipole_D": 5.08, "ωB97M-V_SMD_solvation_energy_kJ_per_mol": -1017.7, "B3LYP-D4_zero_point_energy_kJ_per_mol": 65.9, "symmetry_number": 1, "searched": {"relaxations by the learned potential": 176, "constitutions ranked by DFT": 1, "forms that DFT began to relax": 3}, "its_clusters_with_outer_waters": [{"hydrogen_bonds_given_to_the_outer_waters": 1, "hydrogen_bonds_taken_from_them": 10, "ωB97M-V_charge_on_them_e": -0.66, "ωB97M-V_chemical_potential_less_that_with_no_outer_waters_kJ_per_mol": -61.8}, {"hydrogen_bonds_given_to_the_outer_waters": 1, "hydrogen_bonds_taken_from_them": 8, "ωB97M-V_charge_on_them_e": -0.56, "ωB97M-V_chemical_potential_less_that_with_no_outer_waters_kJ_per_mol": -60.8}, {"hydrogen_bonds_given_to_the_outer_waters": 1, "hydrogen_bonds_taken_from_them": 10, "ωB97M-V_charge_on_them_e": -0.68, "ωB97M-V_chemical_potential_less_that_with_no_outer_waters_kJ_per_mol": -68.3}]}, {"species": "[Mg(HPO₄)(H₂O)₅]", "spin": "singlet", "coordination_number": 6, "shape": "octahedral", "opposite_each_other": ["H₂O and H₂O", "H₂O and H₂O", "H₂O and phosphoryl O of HPO₄"], "bonds_to_the_centre": [{"donor": "phosphoryl O of HPO₄", "B3LYP-D4_lengths_Å": [2.012], "ωB97M-V_bond_orders": [0.12]}, {"donor": "H₂O", "B3LYP-D4_lengths_Å": [2.099, 2.104, 2.107, 2.116, 2.123], "ωB97M-V_bond_orders": [0.09, 0.09, 0.09, 0.09, 0.09]}], "ωB97M-V_charges_e": {"Mg": 1.65, "HPO₄": -1.73, "H₂O, on average": 0.01}, "the_ligands'_movable_protons_are_on": {"phosphoryl O": 1}, "most_positive_proton": {"on": "O", "ωB97M-V_charge_e": 0.433, "B3LYP-D4_bond_length_Å": 0.97}, "ωB97M-V_levels_eV": {"highest filled": -9.587, "lowest empty": 0.489}, "ωB97M-V_dipole_D": 26.39, "ωB97M-V_SMD_solvation_energy_kJ_per_mol": -345.0, "B3LYP-D4_zero_point_energy_kJ_per_mol": 394.4, "symmetry_number": 4, "searched": {"relaxations by the learned potential": 660, "constitutions ranked by DFT": 79, "forms that DFT began to relax": 12}, "other_forms": [{"form": "[Mg(HPO₄)(H₂O)₄]", "spin": "singlet", "shape": "octahedral", "donors": {"phosphoryl O of HPO₄": 2, "H₂O": 4}, "the_ligands'_movable_protons_are_on": {"phosphoryl O": 1}, "free_energy_above_it_with_no_outer_waters_kJ_per_mol": {"ωB97M-V": 8.1, "PBE0-D3(BJ)": 11.7, "r²SCAN-D4": 14.5, "LC-ωPBE-D3(BJ)": 6.6}}, {"form": "[Mg(HPO₄)(H₂O)₄]", "spin": "singlet", "shape": "trigonal bipyramidal", "donors": {"phosphoryl O of HPO₄": 1, "H₂O": 4}, "the_ligands'_movable_protons_are_on": {"phosphoryl O": 1}, "free_energy_above_it_with_no_outer_waters_kJ_per_mol": {"ωB97M-V": 17.3, "PBE0-D3(BJ)": 14.9, "r²SCAN-D4": 19.2, "LC-ωPBE-D3(BJ)": 14.7}}], "B3LYP-D4_harmonic_wavenumbers_cm⁻¹": "47 79 84 108 117 128 133 137 149 151 165 179 184 209 219 242 245 252 260 291 300 302 331 339 367 374 396 397 419 484 486 497 514 524 536 572 585 779 910 944 965 1003 1044 1096 1573 1579 1581 1599 1601 3106 3142 3764 3765 3767 3772 3816 3818 3838 3838 3842", "B3LYP-D4_atoms_Å": "Mg 0.000 0.000 0.000; O 0.419 -0.313 1.943; P 1.852 -0.555 2.449; O 2.412 -1.853 1.875; O 1.771 -0.706 4.071; O 2.734 0.665 2.234; O 1.191 -1.678 -0.492; O -1.650 -1.308 -0.058; O 1.618 1.371 -0.099; O -1.325 1.553 0.511; O -0.286 0.425 -2.036; H -1.573 -2.140 -0.552; H 2.160 1.239 0.733; H -1.113 0.153 -2.464; H 1.741 -1.884 0.320; H -1.692 1.547 1.409; H -2.541 -0.973 -0.246; H 1.813 -1.606 -1.231; H -0.104 1.320 -2.365; H 1.288 -1.501 4.352; H 2.241 1.297 -0.837; H -2.067 1.775 -0.073", "its_clusters_with_outer_waters": [{"hydrogen_bonds_given_to_the_outer_waters": 9, "hydrogen_bonds_taken_from_them": 7, "ωB97M-V_charge_on_them_e": 0.06, "B3LYP-D4_bonds_to_the_centre_Å": {"phosphoryl O of HPO₄": [2.052], "H₂O": [2.08, 2.112, 2.115, 2.125, 2.161]}, "ωB97M-V_chemical_potential_less_that_with_no_outer_waters_kJ_per_mol": -40.1}], "the_first_cluster's_B3LYP-D4_atoms_Å": "Mg 0.000 0.000 0.000; O 0.403 -0.807 1.843; P 1.786 -1.311 2.292; O 2.183 -2.566 1.514; O 1.671 -1.773 3.819; O 2.827 -0.190 2.183; O 1.358 -1.447 -0.856; O -1.587 -1.251 -0.657; O 1.514 1.414 0.427; O -1.549 1.154 0.854; O -0.088 1.026 -1.807; H -1.340 -2.157 -0.955; H 2.154 0.971 1.036; H -0.753 0.865 -2.500; H 1.737 -1.979 -0.112; H -2.203 0.560 1.274; H -2.310 -1.333 0.012; H 2.146 -1.107 -1.347; H 0.729 1.399 -2.201; H 1.383 -1.042 4.443; H 2.017 1.730 -0.352; H -2.082 1.666 0.192; O 2.569 1.864 3.915; H 2.102 2.569 3.441; H 2.690 1.141 3.244; O -2.583 0.260 -2.736; H -2.351 -0.420 -2.059; H -3.138 -0.184 -3.394; O 4.891 -0.599 0.447; H 5.012 -1.567 0.575; H 4.156 -0.391 1.079; O 0.113 -4.372 1.160; H -0.106 -4.232 0.217; H 0.877 -3.764 1.312; O 3.668 -0.468 -1.930; H 4.193 -0.513 -1.078; H 4.176 -0.961 -2.591; O 4.708 -3.326 1.026; H 4.669 -3.916 0.258; H 3.760 -3.097 1.225; O 2.458 1.923 -2.160; H 2.931 2.633 -2.617; H 3.025 1.114 -2.217; O -1.461 -2.607 2.708; H -1.098 -3.359 2.188; H -0.814 -1.891 2.489; O 0.994 0.236 5.428; H 1.491 0.943 4.942; H 0.057 0.468 5.329; O -0.334 -3.511 -1.515; H 0.410 -2.866 -1.538; H -0.395 -3.896 -2.403; O -3.267 -1.083 1.455; H -2.754 -1.745 1.991; H -4.202 -1.325 1.528; O -3.123 2.365 -1.029; H -2.744 3.175 -1.402; H -3.017 1.684 -1.735"}], "run_times": ["a search by a learned potential (OrbMol-v2, with a cheap continuum), with single points by B3LYP-D4 in C-PCM water in PySCF, 3 runs (3 to 22 atoms): 18 to 225 s each on 8 vCPUs (AMD EPYC).", "relaxation of the likeliest forms by B3LYP-D4 in C-PCM water, in PySCF, 5 runs (16 to 22 atoms): 117 to 721 s each on 8 vCPUs (AMD EPYC, Intel Xeon).", "a search by a learned potential (OrbMol-v2, with a cheap continuum), with single points and forces by B3LYP-D4 in C-PCM water in PySCF (22 atoms): 144 s on 8 vCPUs (Intel Xeon).", "relaxation of the likeliest forms by B3LYP-D4 in C-PCM water, in PySCF, 2 runs (3 to 6 atoms): 17 to 89 s each on 4 vCPUs (AMD EPYC, Intel Xeon).", "vibrations by B3LYP-D4 in C-PCM water, in PySCF, 2 runs (3 to 6 atoms): 5 to 32 s each on 4 vCPUs (AMD EPYC).", "def2-TZVPD single points in PySCF, in four functionals in SMD water, and in ωB97M-V also in C-PCM and a vacuum, 12 runs (3 to 22 atoms): 11 to 875 s each on 4 vCPUs (AMD EPYC, Intel Xeon).", "vibrations by B3LYP-D4 in C-PCM water, in PySCF, 5 runs (16 to 22 atoms): 158 to 561 s each on 16 vCPUs (AMD EPYC, Intel Xeon).", "a search of outer waters by a learned potential (OrbMol-v2, with a cheap continuum), 7 runs (42 to 58 atoms): 477 to 1,400 s each on 32 vCPUs (AMD EPYC, Intel Xeon).", "relaxation with outer waters by B3LYP-D4 in C-PCM water, in PySCF, 7 runs (42 to 58 atoms): 444 to 960 s each on 16 vCPUs (AMD EPYC).", "vibrations with outer waters by B3LYP-D4 in C-PCM water, in PySCF, 12 runs (42 to 58 atoms): 1,220 to 2,068 s each on 32 vCPUs (AMD EPYC, Intel Xeon).", "def2-TZVPD single points in PySCF, in three functionals in SMD water, 6 runs (42 to 55 atoms): 458 to 1,024 s each on 16 vCPUs (AMD EPYC, Intel Xeon).", "a search by a learned potential (OrbMol-v2, with a cheap continuum), with single points by B3LYP-D4 in C-PCM water in PySCF (22 atoms): 436 s on 16 vCPUs (AMD EPYC).", "a search by a learned potential (OrbMol-v2, with a cheap continuum), with single points and forces by B3LYP-D4 in C-PCM water in PySCF, 2 runs (22 atoms): 332 to 397 s each on 16 vCPUs (AMD EPYC).", "def2-TZVPD single points in PySCF, in three functionals in SMD water (58 atoms): 759 s on 32 vCPUs (Intel Xeon)."]}